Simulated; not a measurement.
{"film": "W", "face": "W(110)", "precursor": "W(CH3)6", "co_reactants": ["CH3CH2I", "H2"], "about": "A calculated cycle of thermal atomic layer deposition (ALD), in growth on one face of the film itself, so it says nothing of nucleation on another material. Its values are calculated, and use a measurement only where they say so. The precursor and the process may never have been tried, and volatility wasn't calculated. * marks an adsorbed species, (g) a gas and (s) a solid. Formulas show which atoms are joined, and no multiple bonds.", "caveat": "In rev-vdW-DF2's tests of this slab with Cl, CO and an adatom, a finer k-mesh than the energies' moved an energy of adsorption by up to 0.04 eV (2.1%), a wider cell (where the site was the same) by 0.010 eV (0.5%), and more held layers by 0.02 eV (0.8%), where the percentages are of those energies' mean size.", "series": ["Thermal ALD on W(110) with CH3CH2I and then H2, in which the metal's precursor changes", "Thermal ALD on W(110) from W(CH3)6, in which the co-reactant changes", "Thermal ALD from W(CH3)6 and CH3CH2I and then H2, in which the film or its face changes"], "conditions": "W(CH3)6 at 10 Pa for 2 s, then CH3CH2I at 100 Pa for 10 s, then H2 at 100 Pa for 10 s, each followed by 5 s in vacuum.", "method": {"slab": "The slab was cut from the crystal at rev-vdW-DF2's lattice (a = 3.172 Å), and is 6.7 Å thick, with its lowest 50% of atoms held.", "dft": "Plane-wave PAW DFT in our DFT code. Each adsorbed fragment and each step was calculated alone on a slab about 11 to 14 Å wide. Learned potentials proposed poses and paths, and rev-vdW-DF2 gave the structures and the adsorbates' harmonic vibrations. r²SCAN+rVV10, optB88-vdW and RPBE are single points on those. optB88-vdW is close kin to rev-vdW-DF2, so their agreement shows little. RPBE has no dispersion, and can leave a molecule unbound on those structures, which acts as a false barrier to its landing, so its kinetics means little for bulky precursors.", "network": "The steps were listed by rule: the loss of each ligand, the scissions of small fragments, chosen transfers of H and of ligands, and the ways to volatile products. A step outside that list may be faster. A metal complex or silane that any of our cycles doses is taken only in the pose in which it lands, even where a step makes it on the face. Some have a form that is lower by 0.2 to about 2 eV, so such a step can be far too slow. A larger ligand breaks down only by the one or two routes that a rough search with the learned potential PET-MAD found easiest, and takes H in one order. That choice matters: for one Ru precursor, adding other cycles' carbon fragments cut the growth 7 to 600 times, and the precursor's own deposition thousands of times.", "rates": "Harmonic transition-state theory, on the adsorbates' own modes less a saddle's lowest, with those under 50 cm⁻¹ raised to that, and ideal gases with their full entropy. There's no tunnelling, and equivalent paths count once. Diffusion and a molecule's landing in its adsorbed state are assumed to have no barrier. An atom joins or leaves a solid, with no barrier, as a bare adatom. On a flat face a lone one usually lies well above the solid, so the last ligand may leave more easily at a real step or island. A metal atom can also do so with one of the face's O, as at a kink, and in a further run with one halogen. Either can give etching, which may or may not be real. Where DFT's layers of a compound film's own elements, or of Al or Zn, gather into islands, atoms also pass straight between those and the solids, which can speed etching as well as growth, though a step's values are a lone adatom's. Other atoms first have to leave theirs.", "simulation": "Our own mean-field rate equations, with 15 sites a nm² and nothing fitted to measurements, ran from the clean face for up to 100 cycles. Residues can go on building up for thousands, so even a growth that isn't marked as still changing may later fall, or stop. By-products never return, one with a metal, Si or B but no C or H leaves no faster than its vapour pressure in that functional allows (where it isn't also a reactant, and the calculated solids and 100 Pa of O2 can make it up; RPBE's is often many powers of ten above the others', and can give false etching), and the face keeps its structure. In a cycle, residues stay on top and block the face, and a solid that their chemical potentials favour is only noted. The precursor was also run by itself, on the steps that all its cycles on this face share, and once more with its metal's carbides, nitrides, oxides and phosphides free to grow and one atomic layer of the film within reach. Any carbon of its own can also become graphite, with no barrier, in a third such run, and in no other. In those three its own O, and its N except on a nitride, are crowded as its other fragments are. No other solid has a surface of its own, so the model can miss the growth of an oxide that ends a real window. The cycles ended sooner only where they repeated exactly, or were very slow to integrate. Any others are marked as still changing if their deposit varied by over 5% plus 0.005 atoms a nm² in the last 30, unless they swing. A swing's mean can depend on the time steps. Bare foreign adatoms that are under 1e-20 a site name no solid, unless the face also holds islands of them, or bare carbon chains. A gas whose solids weren't calculated is assumed to have another halide's vapour pressure: WI3 takes WCl3's and WI4 takes WCl4's. In rev-vdW-DF2 at 300 °C, 37 pairs of one metal's like chlorides, bromides and iodides, of which at least one was under 100 Pa, differed by a mean 0.8 powers of ten (6% of the free energy of vaporisation), and Mo's and Rh's fluorides by up to 4.", "crowding": "A fragment's binding weakens as in DFT's layers of it, or of one with the same two or more atoms other than H, and steeply beyond the densest, which a small cell can make too sharp for a large ligand. Any other, and NH3, is raised by the layer's spreading pressure times its van der Waals footprint, and if it's volatile by at most its binding. Any attraction in DFT's layers is left out, unless single atoms gather into islands. A gas with a calculated vapour pressure counts as volatile above 1e-4 Pa, a sharp switch that can itself start or stop the growth. Only this cycle's own layers lend their curves, so another cycle on this face may crowd the same fragment differently. A molecule that may lie on top of the layer takes almost no room, so one that evaporates slowly can pile up past a layer. A metal complex's saddle is raised as its reactants are, and any other by the mean of its two sides. There are no hydrogen bonds between unlike species, so NH3 and H2O are hindered too much. In 5678 of our rev-vdW-DF2 calculations of a fragment or a saddle in a layer of another, made after this rule was chosen, the mean rise was 0.52 eV, and 0.80 eV by this rule, whose mean error was 0.50 eV (77% of the rises' mean size). 40% of those layers were of O, CO, Cl or F, and 75% on pure metals. A full layer can jam, since a step's products need their whole size in it, which can give a false lack of growth. Growth can be very sensitive to those sizes: making one residue 7% smaller cut one cycle's a hundredfold, and giving fragments that differ only in H their own sizes, in place of one, moved some onsets by over 200 K, in several functionals alike. The model also assumes that H crowds only H, that bare metal atoms crowd only each other, that a co-reactant's own O, N, halogen, Si, B, Al or Zn species crowd only each other (but for O beside a halide or oxide precursor), and that all the rest crowd each other. In DFT's layers those groups do crowd each other. The assumption stands in for a real layer's defects and for reactions on top of it, so the groups' amounts can add up to more than a real face holds. One further run has a single group. Where a layer was calculated in two cells, and its lone fragment binds more strongly in the wider one than in the narrower, that gain is left out, as is any smaller repulsion."}, "checks_against_measurements": ["This model missed our pass mark against published processes (70% of each outcome right, and temperatures within 50 K, better than guessing their median and 75% in order). So did an earlier version, whose cases guided its changes. It ran at its own doses, on flat faces, and is fitted to no case, but wasn't built blind to any. Growth counted, self-limited or not, at any temperature that the paper tried, unless one foreign solid stayed favoured. The figures are rev-vdW-DF2's. Its new cases are too few for a pass. Of 6 processes that grew the metal, it grew it in 3, but all of those are just old cases with one more dose. In 6 that grew an oxide or a nitride, it grew no metal, but nothing else either. For 7 precursors, its temperatures of decomposition were a mean 219 K from the published ones (42% of the absolute temperature; +162 K with its sign), or 120 K (23%; +40 K) if their carbon can become graphite, against 85 K for guessing their median. Many of the published ones are only upper bounds, and one is disputed. On the old cases, which are no test of the changes, it grew the metal in 19 of the 24 that did (RPBE in 4, and rev-vdW-DF2 in 2 if every adsorbate crowds every other), and wrongly in 3 of the 11 that didn't. It was off by 78 K (16%; +58 K) in 18 lowest reported temperatures of growth, against 47 K for guessing, and by 267 K (50%; +255 K) in 8 of decomposition, or 126 K (24%; +37 K) with graphite, against 86 K. Temperatures outside 50 to 650 °C count as those ends, and without graphite 9 of the 15 precursors didn't decompose below 650 °C. Most of the processes that grew the metal burn the ligands of Ru, Rh or Ir, and none confirms the model's growth from a chloride, or of a silicide or an aluminide.", "The model also missed our pass mark on published processes for Co, Cu, Ni, Pt, W and four nitrides, with no silicide or aluminide among them. They were listed beforehand, but the model was then changed after runs on closely related cycles, and a few weren't calculated. In rev-vdW-DF2 it grew the metal in 13 of 15 that did (7 if every adsorbate crowds every other, and 4 in RPBE), though two of those were only a Cu precursor's own decomposition. The count stayed at 13 until more of nitrogen's steps were added, which made it 14, but that came after these results had been seen, so the gain is no test. It grew the metal in just 2 of 12 more that had been set aside as poorer tests. It grew a conducting nitride in 2 of 10 that did, and only from 450 °C. Of 28 that gave an oxide, another nitride or nothing, it wrongly grew the conductor in 11 (4 with that crowding), and nothing in 14. With O₂ or O₃ as the only co-reactant, all 12 processes of Co, Cu, Ni and W really gave oxides, but it gave the metal in 7. It was off by a mean 122 K (23% of the absolute temperature; +89 K with its sign) in 11 lowest reported temperatures of growth, most of all on the nitrides, against 79 K for guessing their median. In 11 temperatures of decomposition, many only bounds and none on Cu or Ni, it was off by 264 K (51%; +264 K), or 135 K (26%; +84 K) with graphite, against 66 K. Those figures count as 650 °C the 2 that didn't grow below that, and the 7 that didn't decompose (1 with graphite).", "Against the tabulated enthalpies of 26 whole reactions of 12 precursors (halides, carbonyls and RuO₄), for each molecule of precursor, the mean absolute error was 1.57 eV (47% of the mean size) in rev-vdW-DF2, 1.59 (47%) in r²SCAN+rVV10, 1.94 (57%) in optB88-vdW and 1.76 (52%) in RPBE. Every one was too far uphill in every method, so the methods' spread doesn't show this error. VASP repeated three of them in all but RPBE, and was a further 0.05 to 0.36 eV uphill (2% to 13% of the error). In rev-vdW-DF2, 93 differences between them of over 0.3 eV (5.1 on average) were 15% off, and 95% had the right sign. So rev-vdW-DF2 missed our pass mark (0.5 eV and 15%). For 3 that burn two precursors' ligands, the mean absolute error was 5.53 eV (8.9% of the mean size) in rev-vdW-DF2, 4.46 (7.1%) in r²SCAN+rVV10, 5.67 (9.1%) in optB88-vdW and 4.88 (7.8%) in RPBE. So rev-vdW-DF2 missed our pass mark (the same).", "Against 15 barriers of small molecules on Ru, Rh, Ir and NiAl, derived from measurements (three are those of functionals that match molecular beams, one of them RPBE), the mean absolute error was 0.41 eV (46% of the mean size) in rev-vdW-DF2, 0.50 (55%) in r²SCAN+rVV10, 0.35 (39%) in optB88-vdW and 0.16 (18%) in RPBE. On average rev-vdW-DF2 put the 7 from the gas 0.56 eV (77%) too low, the 5 splittings on the surface 0.29 eV (31%) too low and the 3 recombinations 0.28 eV (22%) too high. In rev-vdW-DF2, 29 differences between them of over 0.2 eV (0.87 on average) were 58% off, and 86% had the right sign. So rev-vdW-DF2 missed our pass mark (0.2 eV and 25%, with differences under 50% off and 85% right in sign). RPBE met it. Trends between faces are barely tested. No measured case had a halogen, a precursor or a large ligand, or was on Mo or a silicide.", "Against 9 binding energies of H, O and small molecules on Ru, Rh and Ir, derived from measurements, the mean absolute error was 0.33 eV (29% of the mean size) in rev-vdW-DF2, 0.49 (43%) in r²SCAN+rVV10, 0.33 (29%) in optB88-vdW and 0.29 (25%) in RPBE. In rev-vdW-DF2, all of them were too strong. RPBE's error is mostly that of NH₃ and two alkanes, which it binds too weakly or not at all. In rev-vdW-DF2, 7 differences between them of over 0.2 eV (0.61 on average) were 25% off, and 100% had the right sign. So rev-vdW-DF2 missed our pass mark (0.2 eV and 25%, with differences under 50% off and 85% right in sign). Trends between faces are barely tested. No measured case had a halogen, a precursor or a large ligand, or was on Mo or a compound."], "this_network": {"fragments": 40, "steps": {"with a saddle": 45, "with no saddle on their lowest proposed path": 2, "with an estimated top": 6, "dropped, since a fragment of theirs falls apart by itself": 2}, "layers": 7}, "how_steps_are_given": "Each functional's list is the reaction energy and the barrier (electronic, in eV), and log10 of the rate constant per second at 200, 300 and 400 °C. All are for the bare face, and count from reactants that lie apart, so crowding changes them. A rate is the constant times each reactant's coverage, and a landing's is for one site at its dose's pressure. The bonds and the prefactor are rev-vdW-DF2's, and the prefactor goes with the electronic barrier at 300 °C. The lists of fastest steps rank only scissions, chosen transfers and desorption, and not additions or most other reverse steps, which may be faster.", "cycle": {"simulation": "rev-vdW-DF2's at 400 °C", "outcome": "no growth of W, with solid WC favoured", "route": "A closed route for one unit of film, which doesn't run at any useful rate. It's pieced together from the commonest steps in any of that simulation's cycles, with a preference for taking up a co-reactant and for ordinary by-products. On balance this route takes up no CH3CH2I.", "net": {"reaction": "W(CH3)6(g) + 3 H2(g) → W(s) + 6 CH4(g)", "electronic energy, and free energy at 200, 300 and 400 °C with each gas at 1 bar, in eV": {"rev-vdW-DF2": [-7.24, -8.08, -8.34, -8.58], "r²SCAN+rVV10": [-7.5, -8.34, -8.6, -8.84], "optB88-vdW": [-7.0, -7.85, -8.1, -8.34], "RPBE": [-7.81, -8.65, -8.91, -9.15]}, "agreement": "The functionals agree on the sign at 300 °C, where they differ by up to 0.81 eV, or 10% of its mean size.", "by_other_methods": {"about": "Enthalpy at 298 K, partly from measurement. The gases and the solid's free atoms are in each method, in Gaussians, with rev-vdW-DF2's vibrations. The atoms condense by their elements' measured enthalpies of sublimation (CRC Handbook, 2000), and a compound forms from its elements in rev-vdW-DF2. It has no spin–orbit coupling, whose lowering of a heavy atom would put deposition further downhill. No rate or simulation uses it. Against the tabulated enthalpies of 12 reductions of gaseous halides and oxides by H₂, the mean absolute error was 0.46 eV (20% of the mean size) in ωB97M-V, 0.55 (23%) in ωB97M(2) and 0.35 (15%) in CCSD(T). So ωB97M-V missed our pass mark (0.5 eV and 15%). On the 26 reactions by which the slabs' methods were checked, the mean absolute error was 0.72 eV (21% of the mean size) in ωB97M-V, 0.85 (25%) in ωB97M(2) and 0.32 (9.4%) in CCSD(T). On the 3 that burn ligands, the mean absolute error was 1.68 eV (2.7% of the mean size) in ωB97M-V, 1.68 (2.7%) in ωB97M(2) and 0.32 (2.1%) in CCSD(T) (on the 1 that gave a value). No scored case had Rh or Ir.", "enthalpy_at_25_°C_eV": {"CCSD(T)": -7.39, "ωB97M-V": -7.62, "ωB97M(2)": -7.15}}}, "doses": [{"dose": "W(CH3)6", "sum": "W(CH3)6(g) → W(s) + 9 H2(g) + 3 C2*", "steps": [{"step": "W(CH3)6(g) → W(CH3)6*", "rev-vdW-DF2": [-0.84, 0.0, 3.7, 3.6, 3.6], "r²SCAN+rVV10": [-1.05, 0.0, 3.7, 3.6, 3.6], "optB88-vdW": [-0.88, 0.0, 3.7, 3.6, 3.6], "RPBE": [0.32, 0.32, -3.2, -2.5, -2.0]}, {"step": "W(CH3)6* → W(CH3)5* + CH3*", "rev-vdW-DF2": [-4.26, 0.04, 11.7, 11.7, 11.8], "r²SCAN+rVV10": [-4.71, 0.02, 12.0, 12.0, 12.0], "optB88-vdW": [-3.77, 0.09, 11.2, 11.3, 11.4], "RPBE": [-3.08, 0.17, 10.4, 10.6, 10.8], "bonds_at_the_saddle": "W–C 2.31 Å", "log10_prefactor": 12.1}, {"step": "W(CH3)5* → W(CH3)4* + CH3*", "note": "Its lowest proposed path had no saddle. Any further barrier is the height of a pose on that path over the lowest one.", "rev-vdW-DF2": [-0.69, 0.07, 12.4, 12.5, 12.6], "r²SCAN+rVV10": [-0.83, 0.05, 12.6, 12.6, 12.7], "optB88-vdW": [-0.68, 0.04, 12.6, 12.7, 12.7], "RPBE": [-0.68, 0.0, 13.0, 13.0, 13.0], "log10_prefactor": 13.1}, {"step": "W(CH3)4* → W(CH3)3* + CH3*", "rev-vdW-DF2": [-0.65, 0.05, 12.5, 12.6, 12.7], "r²SCAN+rVV10": [-0.73, 0.03, 12.7, 12.8, 12.8], "optB88-vdW": [-0.64, 0.06, 12.5, 12.5, 12.6], "RPBE": [-0.88, 0.04, 12.6, 12.7, 12.7], "bonds_at_the_saddle": "W–C 2.95 Å", "log10_prefactor": 13.0}, {"step": "W(CH3)3* → W(CH3)2* + CH3*", "rev-vdW-DF2": [-0.95, 0.19, 10.7, 11.0, 11.3], "r²SCAN+rVV10": [-1.1, 0.2, 10.6, 10.9, 11.2], "optB88-vdW": [-0.83, 0.18, 10.8, 11.1, 11.4], "RPBE": [-0.74, 0.22, 10.4, 10.8, 11.1], "bonds_at_the_saddle": "W–C 2.71 Å", "log10_prefactor": 12.7}, {"step": "W(CH3)2* → W(CH2)(CH3)* + H*", "rev-vdW-DF2": [-0.2, 0.4, 10.0, 10.6, 11.0], "r²SCAN+rVV10": [-0.32, 0.43, 9.7, 10.3, 10.8], "optB88-vdW": [-0.07, 0.43, 9.7, 10.3, 10.8], "RPBE": [-0.02, 0.44, 9.6, 10.2, 10.7], "bonds_at_the_saddle": "C–H 1.62 Å", "log10_prefactor": 14.1}, {"step": "W(CH2)(CH3)* → W(CH3)* + CH2*", "rev-vdW-DF2": [0.05, 0.59, 8.0, 9.2, 10.0], "r²SCAN+rVV10": [0.03, 0.58, 8.1, 9.3, 10.1], "optB88-vdW": [-0.04, 0.51, 8.9, 9.9, 10.6], "RPBE": [-0.25, 0.35, 10.6, 11.3, 11.8], "bonds_at_the_saddle": "W–C 2.98 Å", "log10_prefactor": 14.4}, {"step": "W(CH3)* → W* + CH3*", "rev-vdW-DF2": [-0.37, 0.3, 8.1, 8.6, 9.0], "r²SCAN+rVV10": [-0.42, 0.36, 7.4, 8.1, 8.5], "optB88-vdW": [-0.25, 0.35, 7.6, 8.2, 8.6], "RPBE": [-0.01, 0.62, 4.7, 5.8, 6.6], "bonds_at_the_saddle": "W–C 2.70 Å", "log10_prefactor": 11.3}, {"step": "CH3* → CH2* + H*", "times": "5", "rev-vdW-DF2": [-0.43, 0.58, 8.4, 9.3, 10.0], "r²SCAN+rVV10": [-0.52, 0.62, 8.0, 8.9, 9.6], "optB88-vdW": [-0.39, 0.6, 8.1, 9.1, 9.7], "RPBE": [-0.39, 0.62, 8.0, 9.0, 9.7], "bonds_at_the_saddle": "C–H 1.69 Å", "log10_prefactor": 14.4}, {"step": "CH2* → CH* + H*", "times": "6", "rev-vdW-DF2": [-0.88, 0.18, 11.9, 12.1, 12.2], "r²SCAN+rVV10": [-1.08, 0.09, 12.8, 12.9, 12.9], "optB88-vdW": [-0.86, 0.22, 11.4, 11.7, 11.9], "RPBE": [-0.92, 0.15, 12.2, 12.3, 12.5], "bonds_at_the_saddle": "C–H 1.46 Å", "log10_prefactor": 13.7}, {"step": "CH* → C* + H*", "times": "6", "rev-vdW-DF2": [0.11, 1.28, 0.6, 2.8, 4.4], "r²SCAN+rVV10": [0.01, 1.27, 0.7, 2.9, 4.4], "optB88-vdW": [0.17, 1.33, 0.1, 2.3, 4.0], "RPBE": [0.25, 1.32, 0.2, 2.5, 4.1], "bonds_at_the_saddle": "C–H 1.58 Å", "log10_prefactor": 14.1}, {"step": "2 C* → C2*", "times": "3", "rev-vdW-DF2": [-0.17, 1.71, -4.8, -1.7, 0.5], "r²SCAN+rVV10": [-0.07, 1.87, -6.5, -3.1, -0.7], "optB88-vdW": [-0.24, 1.65, -4.1, -1.1, 1.0], "RPBE": [-0.37, 1.5, -2.5, 0.2, 2.2], "bonds_at_the_saddle": "C–C 2.04 Å", "log10_prefactor": 13.4}, {"step": "2 H* → H2*", "times": "9", "rev-vdW-DF2": [1.03, 1.07, 2.5, 4.6, 6.0], "r²SCAN+rVV10": [1.21, 1.23, 0.6, 3.0, 4.8], "optB88-vdW": [1.0, 1.05, 2.8, 4.7, 6.1], "RPBE": [1.01, 1.06, 2.7, 4.7, 6.1], "bonds_at_the_saddle": "H–H 1.05 Å", "log10_prefactor": 14.0}, {"step": "H2* → H2(g)", "times": "9", "rev-vdW-DF2": [0.43, 0.43, 10.3, 11.0, 11.5], "r²SCAN+rVV10": [0.58, 0.58, 8.8, 9.7, 10.4], "optB88-vdW": [0.37, 0.37, 11.0, 11.5, 11.9], "RPBE": [0.25, 0.25, 12.2, 12.6, 12.8], "log10_prefactor": 14.8}, {"step": "W* → W(s)", "reaction_energy_eV": {"rev-vdW-DF2": -1.3, "r²SCAN+rVV10": -1.36, "optB88-vdW": -1.22, "RPBE": -1.2}}]}, {"dose": "H2", "sum": "12 H2(g) + 3 C2* → 6 CH4(g)", "steps": [{"step": "H2(g) → H2*", "times": "12", "rev-vdW-DF2": [-0.43, 0.0, 5.8, 5.7, 5.7], "r²SCAN+rVV10": [-0.58, 0.0, 5.8, 5.7, 5.7], "optB88-vdW": [-0.37, 0.0, 5.8, 5.7, 5.7], "RPBE": [-0.25, 0.0, 5.8, 5.7, 5.7]}, {"step": "H2* → 2 H*", "times": "12", "rev-vdW-DF2": [-1.03, 0.04, 13.0, 13.1, 13.0], "r²SCAN+rVV10": [-1.21, 0.02, 13.0, 13.1, 13.1], "optB88-vdW": [-1.0, 0.06, 12.9, 12.9, 12.9], "RPBE": [-1.01, 0.05, 13.0, 13.0, 13.0], "bonds_at_the_saddle": "H–H 1.05 Å", "log10_prefactor": 13.4}, {"step": "C2* + H* → CHC*", "times": "3", "rev-vdW-DF2": [0.15, 1.16, 1.2, 3.4, 4.9], "r²SCAN+rVV10": [0.28, 1.31, -0.4, 2.0, 3.7], "optB88-vdW": [0.13, 1.17, 1.1, 3.3, 4.8], "RPBE": [0.12, 1.2, 0.8, 3.0, 4.6], "bonds_at_the_saddle": "C–H 1.61 Å", "log10_prefactor": 13.6}, {"step": "CHC* + H* → C2H2*", "times": "3", "rev-vdW-DF2": [0.01, 1.15, 1.4, 3.6, 5.1], "r²SCAN+rVV10": [0.11, 1.32, -0.4, 2.1, 3.8], "optB88-vdW": [-0.02, 1.16, 1.4, 3.5, 5.0], "RPBE": [-0.02, 1.19, 1.0, 3.2, 4.8], "bonds_at_the_saddle": "C–H 1.66 Å", "log10_prefactor": 13.7}, {"step": "C2H2* → 2 CH*", "times": "3", "rev-vdW-DF2": [-0.2, 1.08, 2.3, 4.3, 5.6], "r²SCAN+rVV10": [-0.34, 1.09, 2.2, 4.2, 5.5], "optB88-vdW": [-0.21, 1.08, 2.4, 4.3, 5.7], "RPBE": [-0.24, 1.09, 2.2, 4.2, 5.6], "bonds_at_the_saddle": "C–C 1.97 Å", "log10_prefactor": 13.8}, {"step": "CH* + H* → CH2*", "times": "6", "rev-vdW-DF2": [0.88, 1.07, 1.9, 3.9, 5.3], "r²SCAN+rVV10": [1.08, 1.17, 0.8, 3.0, 4.5], "optB88-vdW": [0.86, 1.09, 1.7, 3.7, 5.1], "RPBE": [0.92, 1.08, 1.8, 3.8, 5.2], "bonds_at_the_saddle": "C–H 1.46 Å", "log10_prefactor": 13.2}, {"step": "CH2* + H* → CH3*", "times": "6", "rev-vdW-DF2": [0.43, 1.01, 2.6, 4.5, 5.9], "r²SCAN+rVV10": [0.52, 1.14, 1.2, 3.4, 4.9], "optB88-vdW": [0.39, 1.0, 2.7, 4.6, 6.0], "RPBE": [0.39, 1.01, 2.6, 4.5, 5.9], "bonds_at_the_saddle": "C–H 1.69 Å", "log10_prefactor": 13.4}, {"step": "CH3* + H* → CH4*", "times": "6", "rev-vdW-DF2": [0.86, 1.56, -2.5, 0.6, 2.7], "r²SCAN+rVV10": [1.15, 1.82, -5.2, -1.7, 0.7], "optB88-vdW": [0.69, 1.47, -1.5, 1.3, 3.3], "RPBE": [0.42, 1.4, -0.8, 2.0, 3.9], "bonds_at_the_saddle": "C–H 1.50 Å", "log10_prefactor": 14.3}, {"step": "CH4* → CH4(g)", "times": "6", "rev-vdW-DF2": [0.12, 0.12, 11.3, 11.3, 11.3], "r²SCAN+rVV10": [0.15, 0.15, 11.0, 11.0, 11.1], "optB88-vdW": [0.15, 0.15, 10.9, 11.0, 11.0], "RPBE": [-0.07, 0.0, 13.0, 13.0, 12.7], "log10_prefactor": 12.4}]}]}, "competing_reactions": {"fastest_steps_of_each_reactant_and_ligand": {"W(CH3)6*": [{"step": "W(CH3)6* → W(CH3)5* + CH3*", "values": "as above"}, {"step": "W(CH3)6* → W(CH2)(CH3)5* + H*", "rev-vdW-DF2": [-3.23, 0.41, 9.3, 9.9, 10.2], "r²SCAN+rVV10": [-3.65, 0.43, 9.1, 9.7, 10.1], "optB88-vdW": [-2.73, 0.47, 8.7, 9.3, 9.8], "RPBE": [-1.92, 0.58, 7.5, 8.3, 9.0], "bonds_at_the_saddle": "C–H 1.49 Å", "log10_prefactor": 13.5}, {"step": "W(CH3)6* + H* → W(CH3)5* + CH4*", "note": "Its top isn't a converged saddle, but is held where a learned potential's was. In DFT further bonds parted beyond its top.", "rev-vdW-DF2": [-3.4, 0.3, 9.3, 9.8, 10.2], "r²SCAN+rVV10": [-3.56, 0.31, 9.2, 9.7, 10.1], "optB88-vdW": [-3.08, 0.32, 9.1, 9.7, 10.1], "RPBE": [-2.66, 0.39, 8.3, 9.0, 9.5], "log10_prefactor": 12.5}, {"step": "W(CH3)6* → W(CH3)6(g)", "rev-vdW-DF2": [0.84, 0.84, 7.5, 9.0, 10.0], "r²SCAN+rVV10": [1.05, 1.05, 5.2, 7.1, 8.4], "optB88-vdW": [0.88, 0.88, 7.1, 8.7, 9.7], "RPBE": [-0.32, 0.0, 13.0, 13.1, 13.1], "log10_prefactor": 16.4}], "CH3CH2I*": [{"step": "CH3CH2I* → CH2CH2I* + H*", "note": "In DFT further bonds parted beyond its top.", "rev-vdW-DF2": [-0.56, 0.09, 12.1, 12.1, 12.1], "r²SCAN+rVV10": [-0.78, 0.05, 12.5, 12.4, 12.4], "optB88-vdW": [-0.41, 0.13, 11.7, 11.7, 11.8], "RPBE": [-0.17, 0.27, 10.1, 10.5, 10.7], "bonds_at_the_saddle": "C–H 1.21 Å", "log10_prefactor": 12.9}, {"step": "CH3CH2I* → C2H2* + 3 H* + I*", "note": "Its top isn't a converged saddle, but is held where a learned potential's was. In DFT further bonds parted beyond its top. No minimum was found for CH3CHI*, whose pieces stand for it.", "rev-vdW-DF2": [-4.6, 0.11, 10.9, 11.0, 11.2], "r²SCAN+rVV10": [-5.37, 0.11, 10.9, 11.0, 11.2], "optB88-vdW": [-4.3, 0.12, 10.7, 10.9, 11.0], "RPBE": [-4.12, 0.18, 10.1, 10.4, 10.6], "log10_prefactor": 12.0}, {"step": "CH3CH2I* → CH3CH2I(g)", "rev-vdW-DF2": [1.35, 1.35, 2.3, 4.6, 6.3], "r²SCAN+rVV10": [1.56, 1.56, 0.1, 2.8, 4.7], "optB88-vdW": [1.32, 1.32, 2.6, 4.9, 6.5], "RPBE": [0.52, 0.52, 11.2, 12.0, 12.5], "log10_prefactor": 16.5}], "H2*": [{"step": "H2* → 2 H*", "values": "as above"}, {"step": "H2* → H2(g)", "values": "as above"}], "CH3*": [{"step": "CH3* → CH2* + H*", "values": "as above"}, {"step": "CH3* → CH3(g)", "rev-vdW-DF2": [2.71, 2.71, -11.5, -6.5, -3.1], "r²SCAN+rVV10": [2.76, 2.76, -11.9, -6.9, -3.4], "optB88-vdW": [2.58, 2.58, -10.0, -5.3, -2.1], "RPBE": [2.09, 2.09, -4.8, -1.1, 1.5], "log10_prefactor": 17.3}]}, "the_precursor_alone": {"about": "One dose and purge of the precursor on the clean face at 400 °C, in rev-vdW-DF2's simulation.", "gases_given_off_less_taken_up_per_nm2": {"H2(g)": 21, "W(CH3)6(g)": -2.3, "CH4(g)": 0.006}, "left_on_each_nm2": {"C2*": 7.0}, "one_of_its_routes": "W(CH3)6(g) → W(s) + 9 H2(g) + 3 C2*", "steps": [{"step": "W(CH3)6(g) → W(CH3)6*", "values": "as above"}, {"step": "W(CH3)6* → W(CH3)5* + CH3*", "values": "as above"}, {"step": "W(CH3)5* → W(CH3)4* + CH3*", "values": "as above"}, {"step": "W(CH3)4* → W(CH3)3* + CH3*", "values": "as above"}, {"step": "W(CH3)3* → W(CH3)2* + CH3*", "values": "as above"}, {"step": "W(CH3)2* → W(CH2)(CH3)* + H*", "values": "as above"}, {"step": "W(CH2)(CH3)* → W(CH3)* + CH2*", "values": "as above"}, {"step": "W(CH3)* → W(CH2)* + H*", "rev-vdW-DF2": [-0.41, 0.39, 8.5, 9.0, 9.4], "r²SCAN+rVV10": [-0.53, 0.47, 7.7, 8.3, 8.8], "optB88-vdW": [-0.24, 0.49, 7.5, 8.1, 8.6], "RPBE": [0.02, 0.7, 5.2, 6.3, 7.1], "bonds_at_the_saddle": "C–H 1.56 Å", "log10_prefactor": 12.5}, {"step": "W(CH2)* → W* + CH2*", "rev-vdW-DF2": [-0.39, 0.22, 10.5, 10.8, 11.1], "r²SCAN+rVV10": [-0.41, 0.2, 10.6, 11.0, 11.2], "optB88-vdW": [-0.41, 0.21, 10.5, 10.9, 11.2], "RPBE": [-0.43, 0.22, 10.4, 10.8, 11.1], "bonds_at_the_saddle": "W–C 3.13 Å", "log10_prefactor": 12.8}, {"step": "CH3* → CH2* + H*", "times": "4", "values": "as above"}, {"step": "CH2* → CH* + H*", "times": "6", "values": "as above"}, {"step": "CH* → C* + H*", "times": "6", "values": "as above"}, {"step": "2 C* → C2*", "times": "3", "values": "as above"}, {"step": "2 H* → H2*", "times": "9", "values": "as above"}, {"step": "H2* → H2(g)", "times": "9", "values": "as above"}, {"step": "W* → W(s)", "values": "as above"}]}, "by_thermodynamics": {"about": "Each reactant's most favourable overall reaction by itself or with the film, whatever its rate, among the calculated solids and this network's gases, by rev-vdW-DF2's free energy at 300 °C.", "W(CH3)6": {"reaction": "5 W(s) + W(CH3)6(g) → 6 WC(s) + 9 H2(g)", "electronic energy, and free energy at 200, 300 and 400 °C with each gas at 1 bar, in eV": {"rev-vdW-DF2": [-3.92, -9.65, -10.49, -11.33], "r²SCAN+rVV10": [-2.99, -8.71, -9.55, -10.39], "optB88-vdW": [-3.48, -9.2, -10.04, -10.88], "RPBE": [-1.57, -7.3, -8.13, -8.98]}, "agreement": "The functionals agree on the sign at 300 °C, where they differ by up to 2.36 eV, or 25% of its mean size."}, "CH3CH2I": {"reaction": "5/2 W(s) + CH3CH2I(g) → 1/2 WI2(s) + 2 WC(s) + 5/2 H2(g)", "electronic energy, and free energy at 200, 300 and 400 °C with each gas at 1 bar, in eV": {"rev-vdW-DF2": [-0.76, -1.79, -1.91, -2.02], "r²SCAN+rVV10": [-0.57, -1.6, -1.71, -1.83], "optB88-vdW": [-0.78, -1.81, -1.93, -2.04], "RPBE": [0.36, -0.67, -0.79, -0.9]}, "agreement": "The functionals agree on the sign at 300 °C, where they differ by up to 1.14 eV, or 72% of its mean size."}, "H2": "none"}, "decomposition_in_the_gas": {"method": "Single points in Gaussian bases in our DFT code, on PBE0-D3(BJ) structures, for the single steps that a search with the learned potential OrbMol-v2 found likeliest. Saddles have transition-state theory's rates, and bonds that break without one a ceiling, from rejoining at every collision. The rates are for 10 Pa of the vapour in 100 Pa of N2, and are forward ones alone, so less is lost where the products rejoin. Surfaces, chains and routes of several steps aren't counted, and can be far faster. Against 5 measured rates of silanes' and aluminium alkyls' eliminations at high pressure, the rates were off by a mean factor of 18.1 in ωB97M-V, 19.8 in PBE0-D3(BJ) and 86.0 in r²SCAN-D4. As free-energy barriers, in ωB97M-V, 8 differences between them of over 0.2 eV (0.68 on average) were 29% off, and 100% had the right sign. So ωB97M-V missed our pass mark (tenfold, with differences under 50% off and 85% right in sign). No transition metal's rate was checked, nor the slowing at low pressure. These rates aren't in the simulation.", "W(CH3)6": {"fastest_at_400_°C": "W(CH3)6 → W(CH3)5 + CH3", "log10 of a ceiling on the calculated channels' forward rate per second at 200, 300 and 400 °C": {"ωB97M-V": [3.1, 5.5, 6.3], "PBE0-D3(BJ)": [3.7, 5.7, 6.4], "r²SCAN-D4": [4.3, 5.9, 6.5], "ωB97M(2)": [1.8, 4.8, 6.1], "CCSD(T)": [2.6, 5.3, 6.2]}}, "CH3CH2I": {"fastest_at_400_°C": "CH3CH2I → C2H5 + I", "log10 of a ceiling on the calculated channels' forward rate per second at 200, 300 and 400 °C": {"ωB97M-V": [-9.1, -5.1, -2.4], "PBE0-D3(BJ)": [-9.4, -5.3, -2.5], "r²SCAN-D4": [-8.0, -4.2, -1.5], "ωB97M(2)": [-10.2, -6.0, -3.1], "CCSD(T)": [-10.0, -5.8, -3.0]}}, "H2": {"fastest_at_400_°C": "H2 → 2 H", "log10 of a ceiling on the calculated channels' forward rate per second at 200, 300 and 400 °C": {"ωB97M-V": [-39.8, -31.6, -25.8], "PBE0-D3(BJ)": [-38.0, -30.1, -24.5], "r²SCAN-D4": [-39.4, -31.3, -25.6], "ωB97M(2)": [-39.8, -31.6, -25.8], "CCSD(T)": [-40.2, -31.9, -26.1]}}}}, "simulated_growth": {"about": "Simulated every 25 °C. Growth is the metal's atoms a nm² in the last cycle, and counts from 0.15. It's unlimited, as in chemical vapour deposition, if it's over 30 or if a dose of the precursor by itself still deposits over a quarter as much after 200 to 1,900 s of it, on the shared steps, which lack any traps or routes that this cycle's add. That deposit may then still be changing, by tenfold or more. What one reactant deposits otherwise is named at about that share, and etching is a net loss of the metal. Such rates assume an endless supply of gas. Self-limited growth needn't be saturated, since the cycle may clear the residues that stop a reactant by itself. A window is where growth is self-limited, the metal's share of the deposit is within 9 at.% of the film's, the precursor doesn't go on depositing with its residues, and no foreign solid is named. One is named only if it's favoured at the end of every dose (in unlimited growth, of the precursor's), among the elements and the incomplete set of compounds, nearly all binary, that were calculated. The face also has to hold over one atom a nm² of each of its foreign elements, even if only in whole ligands, so a solid may be favoured within a window too. Of several, the one that gains most for each of its atoms is named, though another may be more stable. All four functionals put every checked deposition from a halide, a carbonyl or RuO4 too far uphill, by about half of its enthalpy's mean size, so a lack of growth, or etching, may be false even where they agree.", "doubt": "The precursor's carbon has no sink in the model's main runs, so any that stays shuts the face, and limits the growth by assumption. A lack of deposition by the precursor alone, or a window's upper end, is therefore no sign that it's stable. In the other limit, if its carbon can also become graphite with no barrier, which may be too easy, the precursor alone first goes on depositing at 100 °C in rev-vdW-DF2. Only bare C atoms and chains become graphite, so any other fragments can jam the face, and delay that by over 100 K.", "rev-vdW-DF2": {"outcomes": {"50 to 75 °C": "no growth of W, with solid C favoured", "100 to 650 °C": "no growth of W, with solid WC favoured"}, "°C": [100, 150, 200, 250, 300, 350, 400], "W in a cycle": [0, 0, 0, 0, 0, 0, 0], "W from the precursor alone, with no sink for its carbon": [0, 0, 0, 0, 0, 0, 0], "W from the precursor alone, if its residues can form solids, and its carbon graphite, with no barrier": [0.99, 6.3, 6.4, 5.9, 5.5, 5.4, 5.5], "C left in broken ligands by its first dose": [14, 14, 13, 13, 14, 14, 14], "at_400_°C_where_the_cycles_give_no_growth": {"left_on_each_nm2": {"C2*": 7.0, "I*": 1.1}, "most_limiting_step": "CH2CH* + H* → C2H4*, in the dose and purge of H2. Its barrier on the bare face is 0.96 eV. Made ten times faster both ways, it raises the growth a few cycles later from 1.7e-05 to 0.0077, the most of 29 tried that pile up no residue. Over the last 20 of 200 more cycles the mean growth is 0.0079 with that haste, and 1.8e-05 without."}}, "r²SCAN+rVV10": {"outcomes": {"50 to 100 °C": "no growth of W, with solid C favoured", "125 to 650 °C": "no growth of W, with solid WC favoured"}, "°C": [100, 150, 200, 250, 300, 350, 400], "W in a cycle": [0, 0, 0, 0, 0, 0, 0], "W from the precursor alone, with no sink for its carbon": [0, 0, 0, 0, 0, 0, 0], "W from the precursor alone, if its residues can form solids, and its carbon graphite, with no barrier": [0.026, 2.0, 8.6, 8.2, 7.7, 7.4, 7.4], "C left in broken ligands by its first dose": [14, 14, 14, 14, 14, 14, 14], "at_400_°C_where_the_cycles_give_no_growth": {"left_on_each_nm2": {"C2*": 7.0, "I*": 0.56}}}, "optB88-vdW": {"outcomes": {"50 to 100 °C": "no growth of W, with solid C favoured", "125 to 325 °C": "no growth of W, with solid WC favoured", "350 to 425 °C": "no growth of W, with solid C favoured", "450 to 650 °C": "no growth of W, with solid WC favoured"}, "°C": [100, 150, 200, 250, 300, 350, 400], "W in a cycle": [0, 0, 0, 0, 0, 0, 0], "W from the precursor alone, with no sink for its carbon": [0, 0, 0, 0, 0, 0, 0], "W from the precursor alone, if its residues can form solids, and its carbon graphite, with no barrier": [0.73, 4.9, 5.8, 5.2, 4.7, 4.4, 4.3], "C left in broken ligands by its first dose": [13, 14, 13, 13, 14, 14, 14], "at_400_°C_where_the_cycles_give_no_growth": {"left_on_each_nm2": {"C2*": 7.0, "I*": 1.6, "C*": 0.054}, "most_limiting_step": "CH2CH* + H* → C2H4*, in the dose and purge of H2. Its barrier on the bare face is 0.95 eV. Made ten times faster both ways, it raises the growth a few cycles later from 3.1e-06 to 0.0055, the most of 32 tried that pile up no residue. Over the last 20 of 200 more cycles the mean growth is 0.0056 with that haste, and 4.9e-06 without."}}, "RPBE": {"outcomes": {"50 to 650 °C": "no growth of W, with solid WC favoured"}, "°C": [100, 150, 200, 250, 300, 350, 400], "W in a cycle": [0, 0, 0, 0, 0, 0, 0], "W from the precursor alone, with no sink for its carbon": [0, 0, 0, 0, 0, 0, 0], "W from the precursor alone, if its residues can form solids, and its carbon graphite, with no barrier": [0, 0, 0, 0, 0, 0, 0], "C left in broken ligands by its first dose": [0, 0, 0, 0, 0, 0, 0.0089], "at_400_°C_where_the_cycles_give_no_growth": {"left_on_each_nm2": {"C2*": 6.2, "I*": 3.5, "C*": 0.061}, "most_limiting_step": "C2H2* → C2H2(g), in the dose and purge of H2. Its barrier on the bare face is 3.84 eV. Made ten times faster both ways, it raises the growth a few cycles later from 1.7e-07 to 8.7e-07, the most of 2 tried that pile up no residue. Over the last 20 of 200 more cycles the mean growth is 7e-06 with that haste, and 8.4e-08 without."}}, "rev-vdW-DF2, if every adsorbate crowds every other": {"50 to 650 °C": "no growth of W, with solid WC favoured"}, "rev-vdW-DF2, if a metal atom can join or leave the film with one halogen, as at a kink": {"50 to 75 °C": "no growth of W, with solid C favoured", "100 to 650 °C": "no growth of W, with solid WC favoured"}}, "one_simulated_cycle": {"about": "Cycle 100 of rev-vdW-DF2's simulation at 400 °C, on each nm². Only the largest amounts are given.", "doses": [{"dose": "W(CH3)6", "gases_given_off_less_taken_up": {}, "left_after_its_purge": {"C2*": 7.0, "I*": 1.1}}, {"dose": "CH3CH2I", "gases_given_off_less_taken_up": {"H2(g)": 0.028, "CH3CH2I(g)": -0.011}, "left_after_its_purge": {"C2*": 7.0, "I*": 1.1}}, {"dose": "H2", "gases_given_off_less_taken_up": {"H2(g)": -0.022, "C2H4(g)": 0.011}, "left_after_its_purge": {"C2*": 7.0, "I*": 1.1}}], "atoms_still_piling_up_in_each_cycle": {"I": 0.011}}, "simulated_window_up_to_400_°C": {"rev-vdW-DF2": "none", "r²SCAN+rVV10": "none", "optB88-vdW": "none", "RPBE": "none", "agreement": "No functional has one.", "rev-vdW-DF2, if every adsorbate crowds every other": "none", "rev-vdW-DF2, if a metal atom can join or leave the film with one halogen, as at a kink": "none"}}